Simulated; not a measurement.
{"formula": "Ca4EuO(BO3)3", "space_group": "Cm", "property": "effective masses", "method": {"name": "r²SCAN without spin–orbit coupling or phonons, as the bare bands' conductivity masses, averaged over each edge's carriers at 300 K", "program": "The DFT code and BoltzTraP2 26.3.1", "known_error": "We have no test on magnets or on bands as narrow as its electrons' and holes', whose masses depend strongly on the functional, and whose real carriers often hop as small polarons."}, "notes": ["A carrier's mass is the harmonic mean over directions.", "The distance to the next band is the least at one k-point, among the states within 0.1 eV of the edge.", "A density-of-states mass is that of one band with both spins which would hold as many carriers.", "Spin–orbit coupling on its heavy atoms can change the masses markedly.", "The moments are held in their order, which a real crystal may have lost at 300 K. Another order, even of nearly the same energy, can halve or double a heavy mass.", "Values are capped at 50 mₑ. A heavier mass is only rough, and the interpolation's noise can make it far too light.", "Coordinates of k are in the reciprocal axes of the conventional cell.", "The remaining notes are on the crystal's structure and ground state.", "r²SCAN puts Eu's filled 4f levels too high, which narrows the gap of a compound of divalent Eu or closes it, and its volume can be 5% too small. It also binds trivalent Eu too weakly, by about 0.6 eV for each Eu atom beyond its usual error, in our test against measurement.", "Beside the open 4f shell of trivalent Ce, Eu or Yb, the gap in r²SCAN usually opens at the 4f levels, and was 4 to 8 times too narrow in our tests on five oxides.", "r²SCAN can choose the wrong magnetic order, or give one to a crystal that really has none."], "caution": "Some of these results are doubtful; see the notes after them.", "values": {"electron_mass_mₑ": 41, "electron_masses_by_direction_mₑ": {"along c": 15, "normal to the bc plane": "over 50", "along b": "over 50"}, "electron_density_of_states_mass_mₑ": 13, "effective_density_of_conduction_states_at_300_K_per_cm3": 1.2e+21, "conduction_bottom_at": "zone-boundary point k = (0, 1, 0.5)", "distance_to_the_next_conduction_band_of_its_spin_eV": 3.91, "distance_to_the_conduction_bottom_of_the_other_spin_eV": 3.7, "hole_mass_mₑ": 4.4, "hole_masses_by_direction_mₑ": {"along c": 1.5, "normal to the bc plane": "over 50", "along b": "over 50"}, "hole_density_of_states_mass_mₑ": 6.1, "effective_density_of_valence_states_at_300_K_per_cm3": 3.8e+20, "valence_top_at": "zone-boundary point k = (0.5, 0.5, 0)", "distance_to_the_next_valence_band_of_its_spin_eV": 0.3, "distance_to_the_valence_top_of_the_other_spin_eV": 0.52}, "structure": {"cell": {"a": 8.057, "b": 16.033, "c": 3.567, "beta": 101.4}, "sites": [["Ca", "4b", 0, 0.113, 0], ["Ca", "4b", 0.1246, 0.3168, 0.3321], ["Eu", "2a", 0.3587, 0, 0.6734], ["B", "2a", 0.7336, 0, 0.3737], ["B", "4b", 0.3123, 0.194, 0.7569], ["O", "2a", 0.1841, 0, 0.0874], ["O", "2a", 0.5586, 0, 0.2772], ["O", "4b", 0.1552, 0.17, 0.5595], ["O", "4b", 0.3283, 0.2687, 0.9503], ["O", "4b", 0.32, 0.4255, 0.4212], ["O", "4b", 0.4523, 0.1442, 0.756]], "relaxed_in": "r²SCAN", "starting_structure": "a calculated one from the Open Quantum Materials Database"}, "ground_state": {"method": "r²SCAN", "program": "dft", "energy_above_hull_meV_per_atom": 0, "magnetic_order": "ferromagnetic", "kind_of_order_is_decided_in_this_method": false}, "notes_on_the_results": {"notes": ["Electrons, whose edge lies at the zone-boundary point k = (0, 1, 0.5): 14.9 mₑ along c, 220 normal to the bc plane and 590 along b, with a harmonic mean of 41.0. Their density-of-states mass, that of one band with both spins which would hold as many carriers as all their valleys do, is 13.2 mₑ. At the edge's own wavevector, the next band of its spin lies 5.25 eV higher. Among the states within 0.1 eV of the edge, that vertical distance falls to about 3.91 eV. The other spin's edge lies about 3.70 eV higher.", "Holes, whose edge lies at the zone-boundary point k = (0.5, 0.5, 0): 1.47 mₑ along c, 570 normal to the bc plane and 13000 along b, with a harmonic mean of 4.39. Their density-of-states mass, that of one band with both spins which would hold as many carriers as all their valleys do, is 6.14 mₑ. At the edge's own wavevector, the next band of its spin lies 0.42 eV lower. Among the states within 0.1 eV of the edge, that vertical distance falls to about 0.30 eV. The other spin's edge lies about 0.52 eV lower.", "HSE06 puts the valence top at Γ, so the holes' masses may differ from these.", "The gap of these bands, 0.61 eV, is well under HSE06's, 3.48, so their edges may be other states than the real ones, or have other shapes.", "The remaining notes are on the crystal's structure and ground state.", "Its Eu has a moment of about 6 μB, which marks it as trivalent, or nearly so. The real trivalent ion has no moment in its ground state, since its orbital moment, which is left out here, cancels its spin. r²SCAN also puts its one empty majority-spin 4f level at or just above the Fermi level, which closes any real gap or makes it far too narrow.", "The magnetic order is undecided, since the lowest states are too close to rank with confidence."]}, "run_times": {"this_property": ["r²SCAN single point with band energies, 5 runs (18 atoms, 192 k-points, spin-polarised): from 32 s (bands at 78 k-points) to 69 s (bands at 186 k-points) on 16 vCPUs (AMD EPYC), summing to 4.3 min.", "BoltzTraP2, band interpolation and Boltzmann transport (18 atoms, 5 bands, 482 irreducible k-points): 7 s on 4 vCPUs (AMD EPYC).", "Together these used 70 vCPU-minutes."]}}